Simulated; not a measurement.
{"formula": "CeNiGa", "space_group": "Pnma", "property": "electric field gradients and quadrupole couplings", "method": {"name": "r²SCAN", "program": "our DFT code", "known_error": "In our tests on 74 crystals, none a known magnet or with a U, 83 quadrupole couplings lay typically 10% from the measured ones, but small ones can be far off, and in four salts with nearly degenerate d orbitals Fe's Mössbauer splittings were mostly 1.6 to 3 times too large."}, "notes": ["The gradients are for atoms at rest. Vzz is the tensor's principal value of largest size. A coupling is the size of eQVzz/h, for the isotope's tabulated quadrupole moment Q (Stone, IAEA, INDC(NDS)-0833, 2021).", "Spin–orbit coupling is left out, which can move the gradients at and beside Ce. In our tests it moved some heavy elements' by next to nothing, and Bi's in Bi₂Se₃ by over half.", "The gradient at Ni is less sure than the known error says. In our repeats of gradients over 0.3 × 10²¹ V/m² that passed our other checks, our DFT code's and VASP's sizes differed by over a quarter at 17 of 48 sites of Ni and 12 of 44 of Ir, against 4% of all others.", "The gradients are those of the magnetic state, whose order, uneven filling of the orbitals or slight distortion can give a site a gradient or an asymmetry that the structure's symmetry forbids. Where it makes a site's atoms differ, the largest is given. An NQR line leaves out the hyperfine field of that order, which would split it.", "The remaining notes are on the crystal's structure and ground state.", "r²SCAN leaves the 4f electron of trivalent Ce at the Fermi level, which can make an insulator a metal. A partly filled 4f shell has several states in r²SCAN, and a calculation can end in one that is up to 0.1 eV per atom above the lowest.", "r²SCAN can give a metal moments that are too large, or that the real one lacks, and can choose the wrong order."], "caution": "Some of these results are doubtful; see the notes after them.", "values": {"sites": {"Ce": {"Vzz_1e21_V_per_m2": null}, "Ni": {"Vzz_1e21_V_per_m2": 2.55, "asymmetry": 0.58, "isotope": "61Ni", "quadrupole_coupling_size_MHz": 10.0, "highest_NQR_line_MHz": 5.27}, "Ga": {"Vzz_1e21_V_per_m2": -2.18, "asymmetry": 0.47, "Vzz_axis": "at 27° to its shortest bond (to Ni)", "isotope": "69Ga", "quadrupole_coupling_size_MHz": 9.0, "highest_NQR_line_MHz": 4.66}}}, "structure": {"cell": {"a": 7.372, "b": 4.495, "c": 6.641}, "sites": [["Ce", "4c", 0.0317, 0.25, 0.1734], ["Ni", "4c", 0.3367, 0.25, 0.9186], ["Ga", "4c", 0.1747, 0.25, 0.6015]], "relaxed_in": "r²SCAN", "starting_structure": "a calculated one from the Materials Project"}, "ground_state": {"method": "r²SCAN", "program": "our DFT code", "energy_above_hull_meV_per_atom": 26, "magnetic_order": "antiferromagnetic", "kind_of_order_is_decided_in_this_method": false}, "notes_on_the_results": {"notes": ["In 10²¹ V/m², Vzz comes out as −6.37 (asymmetry 0.71) at Ce. That isn't given as a value, since the f shell may be partly filled, and this calculation can't be relied on for which of its orbitals are filled.", "By Löwdin's projections, Ga's p orbital along the axis of Vzz holds 0.82 electrons, and the two across it 0.79 each on average. These counts move charge from anions to cations, so they compare only between sites with like neighbours, and to about 0.03 electron. In our tests an imbalance of under 0.2 electron followed the gradient poorly.", "At Ni, a coarser mesh of k-points may change the gradient by up to a quarter, or by 0.04 × 10²¹ V/m² where it is small.", "The remaining notes are on the crystal's structure and ground state.", "The crystal lies 26 meV per atom above another structure of this formula, one from the Materials Project in space group P-62m.", "The magnetic order is undecided, since the lowest states are too close to rank with confidence."]}, "run_times": {"this_property": ["Our DFT code, r²SCAN single point with electric field gradients, 2 runs (24 atoms, spin-polarised): 4.6 min (200 k-points) and 9.8 min (420 k-points) on 16 vCPUs (AMD EPYC).", "Our DFT code, r²SCAN single point (24 atoms, 200 k-points, spin-polarised): 5.5 min on 16 vCPUs (AMD EPYC).", "Together these used 5.3 vCPU-hours."]}}